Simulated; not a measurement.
{"what": "The passage of one Ga atom through monolayer h-BN with a six-atom hole (one ring) whose 6 rim atoms each carry one H.", "series": ["Metals through monolayer h-BN with a six-atom hole (one ring) whose 6 rim atoms each carry one H (the metal changes)", "Ga through openings in monolayer h-BN (the opening changes)", "Ga through sheets with a six-atom hole (one ring) whose 6 rim atoms each carry one H (the sheet changes)"], "method": "Plane-wave PAW DFT in our DFT code, with a smooth cutoff about 510 eV, Gaussian smearing of 0.01 eV, a dipole correction and a search for lower electronic states at each minimum and top. Structures, and every value that names no other method, are from r²SCAN+rVV10 on Γ alone, at its own lattice constant. The values of HSE06+rVV10, rev-vdW-DF2, RPBE are single points at those structures, and not their own minima or saddles. HSE06's rVV10 has our DFT code's own fitted damping. RPBE has no dispersion. The periodic cell is neutral, with one guest, and the sheet free-standing, with no substrate, metal film or field. Energies are static, with no zero-point or thermal terms, and with collinear spin and no spin–orbit coupling.", "search": "The learned potential PET-MAD-S 1.6 proposed the structures: it dropped the atom on up to ten spots of each face (or of one, where they're alike) and put it at 16 random places in the sheet, all within 3.5 Å of the defect's middle, and relaxed 7 ways through, of which 3 had their minima relaxed in DFT. The minima and tops given here were then relaxed in r²SCAN+rVV10, with every atom free and the cell fixed, the tops by a climbing elastic band. The atom was also dropped into the widest channel in r²SCAN+rVV10 itself. The path is the lowest over all those hops, which may be joined through copies by symmetry. Hops that looked far lower than the highest weren't climbed. No path was tried on which the atom stays behind in place of one of the sheet's, so a lower route may exist. Bands were split at their relaxed dips, which then count as stops.", "lab_check": "The barriers are unchecked, as we found no measured one for a metal's passage through a known opening. Against related measurements, mostly on supported sheets or bulk crystals, r²SCAN+rVV10 missed two of our marks. Taking a top under the free atom's energy plus 0.3 eV as passable, it gave 4 of 5 reported outcomes (3 of them inferred with DFT's help), but not the only one that was blocked, Au at bilayer silica. For K on graphene it gave a binding 46% (0.46 eV) stronger, and a height just over 7% lower, than those on graphite, against marks of 25% and 7%. It met our marks on 6 bond lengths in graphene's holes (1.2% off on average; 4 are EXAFS fits of N-doped carbon powders) and on adatoms' sites and magnetism (5 of 6 right, but not Co's site).", "known_errors": "The search can miss a lower path or minimum. A second one, with other random starts and twice the effort, moved 5 of 58 random cases' barriers by over 0.1 eV: one down by 0.4 eV (53%), and four up by 8 to 14%. Another learned potential led DFT to a barrier over 0.1 eV lower in 2 of 27 (by 4 to 5%), and to such a deeper minimum in 1 of 28 (by 7% of its binding). Cells about twice as large moved 10 barriers by 0.05 eV on average (1.5% of their mean, but 45% of the smallest), and their binding energies by up to 7%, though the cases that depend most on the k-mesh weren't among them. In 4 cases VASP, on the same structures, differed by up to 0.02 eV in the barrier (at most 8%) and up to 0.13 eV in the binding energy (29% of that one).", "definitions": "A minimum counts if the guest has pulled none of the sheet's atoms from its place and lies within 4.3 Å of the defect's axis, or else only where no other was found. A landing is the lowest such one that an atom dropped from that side relaxed into, which can lie within the sheet, or at which the proposed paths stopped at over 0.5 Å from the middle on that side, if the way from there has the same top. A barrier is the path's top over that landing, so it leaves out the energy to get away again afterwards. The binding energy is the free atom's and the empty sheet's, less that of the deepest minimum that counts, which needn't lie on the path. A height is over the sheet's middle plane, as that lies about the atom. The solid metal is α-Ga.", "empty_sheet": {"cell": "B33N33H6", "unstrained_lattice_constant_A": 2.499, "faces_are_alike": true, "widest_straight_channel_radius_to_the_nuclei_A": 1.73, "buckling_A": 0.03, "cell_moment_muB": {"r²SCAN+rVV10": 0.0, "HSE06+rVV10": 0.0, "rev-vdW-DF2": 0.0, "RPBE": 0.0}, "highest_filled_and_lowest_empty_level_from_the_upper_vacuum_eV": {"r²SCAN+rVV10": [-6.09, -1.19], "HSE06+rVV10": [-6.64, -1.07]}, "about": "This is the lowest form that was found from starts near the plain cut. One whose atoms have hopped to other sites could be lower.", "largest_move_as_the_opening_relaxed_A": 0.18}, "free_atom_moment_muB": {"r²SCAN+rVV10": 1.0, "HSE06+rVV10": 1.0, "rev-vdW-DF2": 1.0, "RPBE": 1.0}, "energies": {"barrier_from_above_eV": {"r²SCAN+rVV10": 1.02, "HSE06+rVV10": 1.14, "rev-vdW-DF2": 1.04, "RPBE": 0.98}, "binding_energy_eV": {"r²SCAN+rVV10": 0.62, "HSE06+rVV10": 0.56, "rev-vdW-DF2": 0.58, "RPBE": 0.17}, "top_over_the_free_atom_eV": {"r²SCAN+rVV10": 0.41, "HSE06+rVV10": 0.58, "rev-vdW-DF2": 0.46, "RPBE": 0.81}, "deepest_minimum_over_the_solid_metal_eV": {"r²SCAN+rVV10": 2.41}, "top_over_the_solid_metal_eV": {"r²SCAN+rVV10": 3.44}, "deepest_minimum_over_an_adatom_on_the_perfect_sheet_eV": {"r²SCAN+rVV10": -0.29, "HSE06+rVV10": -0.25, "rev-vdW-DF2": -0.27, "RPBE": -0.24}, "top_over_an_adatom_on_the_perfect_sheet_eV": {"r²SCAN+rVV10": 0.73, "HSE06+rVV10": 0.89, "rev-vdW-DF2": 0.77, "RPBE": 0.74}}, "agreement": {"barrier_from_above": "The 4 functionals span 0.16 eV (16% of r²SCAN+rVV10's value), and agree on the sign.", "binding_energy": "The 4 functionals span 0.45 eV (73% of r²SCAN+rVV10's value), and agree on the sign.", "top_over_the_free_atom": "The 4 functionals span 0.40 eV (98% of r²SCAN+rVV10's value), and agree on the sign."}, "rates": {"about": "log₁₀ of the passages a second of an atom at the upper landing, by Arrhenius's law with an assumed, and not calculated, attempt frequency of 10¹³ per second. It leaves out getting away on the far side, and the atom's leaving by easier ways.", "at_100_C": {"r²SCAN+rVV10": -0.8, "HSE06+rVV10": -2.4, "rev-vdW-DF2": -1.0, "RPBE": -0.2, "spread_in_decades": 2.2}, "at_400_C": {"r²SCAN+rVV10": 5.4, "HSE06+rVV10": 4.5, "rev-vdW-DF2": 5.2, "RPBE": 5.7, "spread_in_decades": 1.2}}, "landing_from_above": {"height_A": 2.17, "nearest_neighbours_A": {"N": [2.49], "B": [2.5, 2.75]}, "guest_hirshfeld_moment_muB": 0.53, "guest_bader_charge_e": 0.26, "largest_move_of_a_sheet_atom_A": 0.74, "cell_moment_muB": {"r²SCAN+rVV10": 1.0, "HSE06+rVV10": 1.0, "rev-vdW-DF2": 1.0, "RPBE": 1.0}, "highest_filled_and_lowest_empty_level_from_the_upper_vacuum_eV": {"r²SCAN+rVV10": [-3.63, -2.26], "HSE06+rVV10": [-3.84, -2.18]}}, "top_of_the_path": {"height_A": 0.15, "nearest_neighbours_A": {"H": [1.93], "B": [2.43]}, "guest_hirshfeld_moment_muB": 0.49, "guest_bader_charge_e": 0.27, "largest_move_of_a_sheet_atom_A": 1.32, "cell_moment_muB": {"r²SCAN+rVV10": 1.0, "HSE06+rVV10": 1.0, "rev-vdW-DF2": 1.0, "RPBE": 1.0}, "highest_filled_and_lowest_empty_level_from_the_upper_vacuum_eV": {"r²SCAN+rVV10": [-3.87, -2.5], "HSE06+rVV10": [-4.08, -2.39]}, "energy_of_bending_the_sheet_alone_eV": 1.07}, "path": {"about": "From above to below, in r²SCAN+rVV10. Energies count from the landing from above, and the images' include the smearing's entropy.", "steps": [{"minimum_eV": 0.0, "height_A": 2.17, "nearest_neighbours_A": {"N": [2.49], "B": [2.5, 2.75]}}, {"hop": "a copy of another by symmetry", "top_eV": 1.02, "images_height_A": [2.15, 1.92, 1.95, 0.15, -1.89, -2.15, -1.89], "images_eV": [0.0, 0.17, 0.43, 1.02, 0.18, 0.19, 0.15], "images_cell_moment_muB": [1.0, 1.0, 1.0, 1.0, 1.0, 1.0, 1.0]}, {"minimum_eV": 0.15, "height_A": -1.89, "nearest_neighbours_A": {"H": [2.07], "B": [2.48]}}, {"hop": "not climbed, as it looked far lower than the highest"}, {"minimum_eV": 0.0, "height_A": -2.17, "nearest_neighbours_A": {"N": [2.49], "B": [2.5, 2.75]}}], "crosses_this_far_from_the_axis_A": 0.6}, "structures": {"about": "Cartesian positions in Å, from r²SCAN+rVV10, of the guest and of 24 of the sheet's atoms about its way.", "cell": [[14.996, 0.0, 0.0], [-7.498, 12.987, 0.0], [0.0, 0.0, 14.0]], "empty": ["B -1.25 3.62 0.00", "N 0.00 2.95 0.00", "B 2.51 -2.89 0.01", "N 2.56 -1.48 0.01", "B 2.53 1.46 0.01", "N 3.75 0.73 0.01", "B 1.25 3.62 0.00", "N 2.51 2.89 0.01", "B 3.76 -0.72 0.01", "N -3.75 0.73 -0.01", "B -2.51 -2.89 -0.01", "N -1.25 -3.62 -0.01", "B -3.76 -0.72 -0.01", "N -2.56 -1.48 -0.02", "B -2.53 1.46 -0.01", "N -2.51 2.89 0.00", "B 0.00 -2.92 0.00", "N 1.25 -3.62 0.00", "H 0.00 -1.73 -0.01", "H -1.69 -0.97 -0.02", "H -1.50 0.86 -0.01", "H 0.00 1.95 0.01", "H 1.50 0.86 0.01", "H 1.69 -0.97 0.02"], "landing_from_above": ["Ga 1.66 2.01 2.07", "B -1.25 3.62 0.01", "N 0.01 2.94 -0.05", "B 2.51 -2.89 0.01", "N 2.56 -1.47 -0.03", "B 2.49 1.42 -0.21", "N 3.75 0.72 -0.10", "B 1.25 3.64 -0.10", "N 2.50 2.89 -0.10", "B 3.76 -0.73 -0.06", "N -3.75 0.73 0.07", "B -2.51 -2.89 0.06", "N -1.25 -3.62 0.05", "B -3.76 -0.73 0.07", "N -2.55 -1.48 0.09", "B -2.53 1.46 0.06", "N -2.51 2.89 0.04", "B 0.00 -2.92 0.05", "N 1.25 -3.62 0.03", "H 0.00 -1.73 0.07", "H -1.68 -0.98 0.10", "H -1.49 0.86 0.07", "H 0.01 1.95 -0.18", "H 1.55 0.89 -0.73", "H 1.69 -0.96 -0.01"], "top_of_the_path": ["Ga 0.33 0.45 0.13", "B -1.27 3.63 -0.50", "N 0.02 2.98 -0.63", "B 2.52 -2.92 0.55", "N 2.61 -1.51 0.78", "B 2.52 1.49 0.35", "N 3.75 0.72 0.33", "B 1.27 3.63 -0.29", "N 2.49 2.88 -0.08", "B 3.77 -0.73 0.48", "N -3.77 0.72 -0.42", "B -2.50 -2.89 0.06", "N -1.25 -3.62 0.25", "B -3.75 -0.73 -0.25", "N -2.55 -1.47 -0.10", "B -2.59 1.48 -0.75", "N -2.52 2.90 -0.57", "B -0.01 -2.98 0.56", "N 1.25 -3.65 0.50", "H -0.05 -1.83 0.90", "H -1.68 -0.96 -0.06", "H -1.66 0.90 -1.23", "H 0.07 2.15 -1.20", "H 1.70 1.21 1.26", "H 1.78 -1.06 1.12"]}, "run_times": ["relaxation with r²SCAN+rVV10 in our DFT code (2 atoms): 4 s on 8 vCPUs (AMD EPYC).", "starting structures, relaxed by the learned potential PET-MAD-S 1.6 (72 atoms): 82 s on 4 vCPUs (AMD EPYC).", "r²SCAN+rVV10 relaxations in our DFT code, with searches for lower electronic states, 12 runs (72 to 73 atoms): 33 to 451 s each on 16 vCPUs (AMD EPYC, AMD EPYC 9755, Intel Xeon).", "a search for resting places and paths, by the learned potential PET-MAD-S 1.6 (73 atoms): 1,371 s on 8 vCPUs (AMD EPYC).", "r²SCAN+rVV10 climbing elastic band in our DFT code, with a search for lower electronic states at its top, 3 runs (73 atoms): 1,287 to 3,984 s each on 16 vCPUs (Intel Xeon).", "single points in our DFT code, with searches for lower electronic states, by r²SCAN+rVV10, rev-vdW-DF2, RPBE, 4 runs (1 to 73 atoms): 76 to 297 s each on 16 vCPUs (AMD EPYC, Intel Xeon).", "HSE06+rVV10 single point in our DFT code, started from r²SCAN+rVV10's, with searches for lower electronic states, 2 runs (73 atoms): 248 to 286 s each on 16 vCPUs (Intel Xeon).", "single points in our DFT code, with searches for lower electronic states, by r²SCAN+rVV10 (72 atoms): 33 s on 16 vCPUs (Intel Xeon).", "HSE06+rVV10 single point in our DFT code, started from r²SCAN+rVV10's, with searches for lower electronic states, 2 runs (1 to 72 atoms): 22 to 30 s each on one H200.", "r²SCAN+rVV10 relaxation of the solid metal in our DFT code (4 atoms): 29 s on 8 vCPUs (Intel Xeon)."]}